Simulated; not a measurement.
{"formula": "Zn3As2", "space_group": "P4_2/nmc", "property": "relaxed structure and ground state", "method": {"name": "BEEF-vdW", "program": "VASP 6.6.1", "in_general": "The crystal is relaxed with density functional theory in VASP, a plane-wave PAW code, using BEEF-vdW, a nonlocal van der Waals functional that was trained on molecules, solids and surfaces, with spin. DFT starts from a learned potential's guess (PET-MAD or PET-OMat) where that lies near the starting structure, and from the starting structure too where the guess goes far. A few collinear magnetic orders are tried wherever a moment survives, and the relaxation keeps the starting symmetry unless such an order lowers it. All this is at 0 K, for perfectly ordered crystals, without zero-point energy, spin–orbit coupling or a Hubbard U. VASP gives the energies, forces and stresses, and our own optimiser moves the atoms and the cell, with the stress corrected for the finite cutoff."}, "values": {"volume_Å3_per_atom": 21.85, "density_g_per_cm3": 5.26, "formation_energy_eV_per_atom": -0.149, "band_gap_eV": 0.0, "magnetic_order": "none"}, "structure": {"origin_choice": 2, "cell": {"a": 8.524, "c": 12.026}, "sites": [["Zn", "8g", 0.25, 0.0359, 0.1384], ["Zn", "8g", 0.25, 0.5037, 0.4012], ["Zn", "8g", 0.25, 0.5334, 0.8563], ["As", "4c", 0.75, 0.25, 0.0056], ["As", "4d", 0.25, 0.25, 0.4975], ["As", "8f", 0.0041, 0.9959, 0.25]], "relaxed_in": "BEEF-vdW", "starting_structure": "a calculated one from the Materials Project", "before_relaxation": {"space_group": "P4_2/nmc", "origin_choice": 2, "cell": {"a": 8.327, "c": 11.736}, "sites": [["Zn", "8g", 0.25, 0.0304, 0.1362], ["Zn", "8g", 0.25, 0.5032, 0.3962], ["Zn", "8g", 0.25, 0.528, 0.8601], ["As", "4c", 0.75, 0.25, 0.0033], ["As", "4d", 0.25, 0.25, 0.4963], ["As", "8f", 0.0023, 0.9977, 0.25]]}}, "notes_on_the_results": {"notes": ["Relaxed Zn₃As₂: space group P4_2/nmc, 40 atoms in the primitive cell, 21.85 Å³ per atom, 5.26 g/cm³", "Neighbours: Zn1 has 4 As (1 at 2.49, 2 at 2.51 and 1 at 2.99 Å) and 3 Zn (1 at 3.18 and 2 at 3.25 Å) [ZnAs₄ tetrahedron, uneven bonds, angles 101 to 118°]. Zn2 has 4 As (2 at 2.45 and 2 at 2.77 Å, the nearest two 121° apart) and 5 Zn (1 at 3.18, 2 at 3.25 and 2 at 3.29 Å) [ZnAs₄ tetrahedron, uneven bonds, angles 98 to 121°]. Zn3 has 4 As (1 at 2.48, 2 at 2.53 and 1 at 2.95 Å) [ZnAs₄ tetrahedron, uneven bonds, angles 101 to 117°]. As1 has 6 Zn (2 at 2.45, 2 at 2.48 and 2 at 2.99 Å). As2 has 6 Zn (2 at 2.45, 2 at 2.49 and 2 at 2.95 Å). As3 has 6 Zn (2 at 2.51, 2 at 2.53 and 2 at 2.77 Å).", "Formation energy: −0.149 eV per atom, from hcp Zn (space group P6_3/mmc) and grey As (space group R-3m).", "Magnetism: no moments. No lower state came from starting with parallel spins.", "Band gap (BEEF-vdW): none, or under 0.05 eV, as the valence and conduction bands touch or nearly do. The density of states at the Fermi level, averaged over about 0.1 eV, is under 0.02 per eV per atom."]}, "run_times": {"this_calculation": ["The learned potential PET-MAD, first guess at the structure, which DFT may not use (40 atoms): 9 s on 4 vCPUs (AMD EPYC).", "VASP, BEEF-vdW single point, 4 runs (40 atoms): from 3.5 min (8 k-points, spin-polarised, light settings) to 12 min (36 k-points, spin-polarised, light settings) on 32 vCPUs, summing to 30 min.", "The learned potential PET-OMat, finite-difference Hessian to precondition DFT's relaxation (40 atoms): 10 s on 4 vCPUs (AMD EPYC).", "VASP, BEEF-vdW relaxation (40 atoms, 36 k-points, 3 steps): 28 min on 32 vCPUs (AMD EPYC).", "VASP, BEEF-vdW single point with band energies (40 atoms, 64 k-points, bands at 123 k-points): 62 min on 32 vCPUs (Intel Xeon).", "Together these used 64 vCPU-hours."]}}